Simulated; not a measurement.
{"formula": "Sr5Ge2P6", "space_group": "Pbam", "property": "band gap", "method": {"name": "HSE06, without phonons or spin–orbit coupling, but for the values that name the coupling", "program": "dft", "known_error": "In our tests on 27 semiconductors to which it gave under 1 eV, HSE06 missed the measured gap by 0.2 eV on average."}, "notes": ["The change that spin–orbit coupling makes to the gap is from HSE06 made self-consistent with it.", "Coordinates of k are in the reciprocal axes of the conventional cell."], "caution": "The crystal's structure or ground state is in some doubt; see the notes after the results.", "structure": {"cell": {"a": 11.529, "b": 14.184, "c": 4.021}, "sites": [["Sr", "2a", 0, 0, 0], ["Sr", "4g", 0.0727, 0.2474, 0], ["Sr", "4g", 0.1613, 0.5028, 0], ["Ge", "4h", 0.1763, 0.7118, 0.5], ["P", "4g", 0.1801, 0.8176, 0], ["P", "4h", 0.016, 0.6134, 0.5], ["P", "4h", 0.1649, 0.1011, 0.5]], "relaxed_in": "r²SCAN+rVV10", "starting_structure": "a calculated one from the Alexandria database"}, "values": {"band_gap_eV": 0.3, "gap_type": "indirect", "valence_top_at": "zone-boundary point k = (0.5, 0.5, 0)", "conduction_bottom_at": "Γ", "least_direct_gap_eV": 0.41, "least_direct_gap_at": "Γ", "band_gap_with_spin_orbit_eV": 0.3, "least_direct_gap_with_spin_orbit_eV": 0.4}, "ground_state": {"method": "r²SCAN+rVV10", "program": "dft", "energy_above_hull_meV_per_atom": 67, "band_gap_eV": 0.0, "magnetic_order": "none"}, "notes_on_the_results": {"notes": ["The remaining notes are on the crystal's structure and ground state.", "Another structure of this formula, one built by analogy with a form of Sr₅Sn₂P₆, in space group Pbam too but with its atoms arranged differently, lies 19 meV per atom below the crystal.", "The ground state's bands, in r²SCAN+rVV10, touch or overlap only slightly, and that functional can close a real gap."]}, "run_times": {"this_property": ["HSE06 single point with band energies, 4 runs (26 atoms, 24 k-points): from 32 s (bands at 3 k-points) to 56 s (bands at 5 k-points) on 32 vCPUs (AMD EPYC), summing to 2.7 min.", "HSE06 single point with band energies, 2 runs (26 atoms, 6 k-points): 21 s (bands at 5 k-points) and 24 s (bands at 4 k-points) on 16 vCPUs (AMD EPYC).", "r²SCAN+SOC single point with band energies (26 atoms, 48 k-points, with a search for the band edges over many further k-points): 32 s on 16 vCPUs (AMD EPYC).", "HSE06+SOC single point with band energies, 2 runs (26 atoms, 24 k-points): 8.8 min (bands at 1 k-point) and 14 min (bands at 5 k-points) on 8 vCPUs (AMD EPYC).", "r²SCAN single point (26 atoms, 20 k-points): 19 s on 4 vCPUs (AMD EPYC).", "r²SCAN single point (26 atoms, 144 k-points): 24 s on 16 vCPUs (AMD EPYC).", "r²SCAN single point with band energies, 2 runs (26 atoms, 84 k-points): 25 s (bands at 16 k-points) and 39 s (bands at 85 k-points) on 16 vCPUs (AMD EPYC).", "Together these used 5.3 vCPU-hours."]}}